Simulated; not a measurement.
{"formula": "SrPd4GaSn2", "space_group": "R-3m", "property": "optical response and colour of a metal", "method": {"name": "r²SCAN", "program": "dft", "known_error": "In our tests on 21 metals, its reflectance near 633 nm missed the measured one by 4 percentage points in the median, but by 19 to 28 in copper, TiN and AuAl₂, and in an earlier test by 38 in VN."}, "notes": ["The spectrum is that of independent particles, without local fields or spin–orbit coupling. The free electrons' damping isn't calculated, but taken as 0.1 eV. The transitions between bands are smeared by 0.1 eV, and their lifetimes, which would smooth peaks and dips, are left out.", "A reflectance is a flat surface's at normal incidence, and the colour is that of its mirror reflection in daylight. They and ε are means over polarisations. The film is free-standing and has that mean ε, and the sunlight is AM1.5G. The sphere is far smaller than the wavelength, and a value for a range is a mean over photon energy.", "The lowest plasmon is taken as the first energy at which ε₁ rises through zero with an ε₂ under 2, or under 5 if that zero is sharp. The strongest peak of energy loss can lie far higher. Over 8 eV ε₁ often grazes zero, so the plasmon can be many eV wide, and another zero could have counted. Its energy hasn't been tested against measurement."], "structure": {"cell": {"a": 4.495, "c": 27.783}, "sites": [["Sr", "3a", 0, 0, 0], ["Pd", "6c", 0, 0, 0.1416], ["Pd", "6c", 0, 0, 0.4116], ["Ga", "3b", 0, 0, 0.5], ["Sn", "6c", 0, 0, 0.2442]], "relaxed_in": "r²SCAN", "starting_structure": "a calculated one from the Alexandria database"}, "values": {"unscreened_plasma_energy_of_free_electrons_eV": 5.5, "least_unscreened_plasma_energy_over_polarisations_eV": 3.32, "polarisation_of_plasmon_and_onset": "across c", "lowest_plasmon_eV": 11.94, "interband_onset_eV": null, "reflectance_percent": {"450 nm": 42, "550 nm": 57, "633 nm": 65, "650 nm": 67}, "permittivity_at_633_nm": {"ε1": -6.0, "ε2": 12}, "interband_ε2": {"0.5 eV": 33, "0.75 eV": 19, "1 eV": 17, "1.25 eV": 15, "1.5 eV": 14, "2 eV": 11, "3 eV": 7.3, "5 eV": 5.3}, "plasmonic_quality_−ε1/ε2_at_633_nm": 0.5, "colour_CIELAB": {"L*": 80, "a*": 0, "b*": 14, "C*": 14}, "sunlight_absorbed_by_an_opaque_piece_percent": 36, "daylight_through_a_10_nm_film_percent": 38, "width_of_hyperbolic_range_eV": 0.0, "absorption_of_a_small_sphere_in_water_um2_per_um3": {"400 to 700 nm": 29, "700 to 1350 nm": 4.3}, "mean_interband_ε2_from_800_to_2500_nm": 18}, "ground_state": {"method": "r²SCAN", "program": "dft", "energy_above_hull_meV_per_atom": 86, "magnetic_order": "none"}, "notes_on_the_results": {"notes": ["The free electrons' plasma energy is 5.50 eV (6.3 across c and 3.3 along c). The plasmon is given for light polarised across c, where the crystal conducts best. That polarisation's ε₁ first rises through zero at 3.13 eV, but with an ε₂ of 6.9 that is too damped to count as a plasmon. The lowest zero that is sharp, or has little loss, is the plasmon at 11.94 eV.", "Up to 8 eV, the mean ε₂ of the transitions between bands has a local peak of 6.4 at 6.3 eV. For light polarised across c, the ε₂ of the transitions between bands is already over 1 at 0.3 eV, the lowest energy that is looked at, so no onset is given. A clear window, in which it stays under 1 just above the plasmon, is looked for only where the plasmon lies under 5 eV.", "At 633 nm, by axis, ε is −8.6 + 6.9i across c and −0.84 + 22i along c. Depending on the polarisation, it reflects 69% across c and 56% along c, a contrast of 13 points.", "The absorption of a small sphere of it in water has no strong, clear peak between 0.5 and 5 eV, but rises to 64 μm² per μm³ by 5 eV. The sphere's plasmon needs ε₁ near −3.5 and a small ε₂.", "From 0.73 eV to 1.89 eV, ε₁ is negative for one polarisation and positive for another, and that is the widest of several such stretches. But to count as hyperbolic it has to be larger in size than ε₂ in both, and no such range is 0.05 eV wide. Within that stretch it comes nearest at 1.28 eV, where ε is −26 + 17i across c and 13 + 16i along c."]}, "run_times": {"this_property": ["r²SCAN single point with independent-particle optics (8 atoms, 400 k-points, 136 bands, k·p interpolation between the k-points): 78 s on 4 vCPUs (AMD EPYC)."]}}